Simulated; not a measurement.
{"formula": "NH4BAsO4F", "space_group": "Cc", "property": "lattice thermal conductivity", "of": {"temperature_K": 300}, "method": {"name": "the phonons' Boltzmann equation with three-phonon, four-phonon and isotope scattering, and wave-like tunnelling between branches, on forces from r²SCAN+rVV10", "program": "The DFT code, phono3py 4.13 and FourPhonon 1.3, with our own scripts for the force constants", "known_error": "In our tests near 300 K, some in PBEsol, crystals that were too anharmonic for this method or had imaginary modes came out at 0.3 to 4 times the measured value."}, "notes": ["An element's sites are numbered in the order in which the structure lists them.", "Wavevectors q are in the reciprocal axes of the conventional cell.", "The remaining notes are on the crystal's structure and ground state.", "The gap in r²SCAN+rVV10 is typically 20 to 30% too narrow, by our tests."], "caution": "Some of these results are doubtful; see the notes after them.", "values": {"conductivity_W_per_m_K": null}, "structure": {"cell": {"a": 4.404, "b": 8.079, "c": 12.468, "beta": 90.15}, "sites": [["N", "4a", 0, 0.1487, 0], ["H", "4a", 0.0365, 0.1545, 0.0807], ["H", "4a", 0.1773, 0.0856, -0.0357], ["H", "4a", 0.302, 0.4137, 0.4836], ["H", "4a", 0.487, 0.2334, 0.468], ["B", "4a", 0.1101, 0.16, 0.6948], ["As", "4a", 0.103, 0.4826, 0.7777], ["O", "4a", 0.2764, 0.3104, 0.7271], ["O", "4a", 0.3341, 0.0264, 0.6831], ["O", "4a", 0.3821, 0.3714, 0.2774], ["O", "4a", 0.4837, 0.0305, 0.4025], ["F", "4a", 0.4752, 0.3223, 0.0936]], "relaxed_in": "r²SCAN+rVV10", "starting_structure": "a measured one from the Crystallography Open Database"}, "ground_state": {"method": "r²SCAN+rVV10", "program": "dft", "energy_above_hull_meV_per_atom": 20, "magnetic_order": "none"}, "notes_on_the_results": {"notes": ["The conductivity isn't settled, since the calculation gives its phonons a mean width of 13.8% of their frequencies, which is too wide for the method, whose limit is 8%. That width may be the method's error, since the crystal has stiff bonds, with phonons up to 3498 cm⁻¹, and where such bonds swing, as in a molecular ion, this method can overstate four-phonon scattering. Without four-phonon scattering, whose calculated rates are unsure once they are so high, the mean width would be 2.3%. The fitted force constants give no imaginary phonon.", "Much of the heat would pass by tunnelling between modes, which this method overestimates in a crystal of weakly bound layers, chains or molecules. The solution itself came to 2.57 W/(m K), as a mean over directions. That and the figures below may be far off, and count as no values. In our tests, crystals that were too anharmonic mostly came out at 0.4 to 0.9 times their measured conductivities, but CuI at 4 times. The force constants were fitted to the forces in 142 randomly displaced supercells, with Born charges found by perturbation theory with r²SCAN.", "By direction, the solution came to 2.92 W/(m K) along a, 3.29 along b and 1.50 along c. The lowest isn't settled, since much of it is tunnelling between modes, which this method overestimates across weakly bound layers or chains.", "The heat capacity is 2.26 MJ/(m³ K). In displacements as large as classical thermal motion's, the cubic forces are 15% of the harmonic ones. The strongest bonds set that figure, which says little of a loosely held atom. Over all the modes, most of which carry little heat, the phonons' widths are on average 13.8% of their frequencies, and would be 2.3% without four-phonon scattering. Four-phonon collisions make 27% of the scattering of those that carry the heat.", "Half of the heat is carried by phonons below 60 cm⁻¹, and nine tenths below 168, in a spectrum that reaches 3498 and whose widest gap runs from 1743 to 3176. Half is carried by free paths of over 11 nm, in modes that hold 0.97% of the heat capacity. Half is carried by phonons that are faster than 2.6 km/s, and half by those that live longer than 4.1 ps. These medians follow whichever modes still carry the heat, so more scattering can raise them.", "By frequency, in steps of 50 cm⁻¹ from zero, the shares of the heat are 42, 38, 7, 6, 2, 1 and 1%, with 5% above 350. By branch, counted from the lowest at each wavevector, the first 6 carry 14, 24, 22, 8, 11 and 6%, and the other 66 together 15%.", "These are the 8 modes with the largest shares of the heat on this mesh of 270 wavevectors, each with its number of equivalent wavevectors, its frequency, speed and lifetime, and their joint share: branch 3 at q = (0, 1/5, 0), ×2, 50 cm⁻¹, 5.7 km/s, 15 ps, 6.3%; branch 2 at q = (1/9, 0, 0), ×2, 29 cm⁻¹, 3.4 km/s, 36 ps, 5.9%; branch 3 at q = (1/9, 0, 0), ×2, 40 cm⁻¹, 4.5 km/s, 15 ps, 4.1%; branch 2 at q = (0, 1/5, 0), ×2, 29 cm⁻¹, 3.4 km/s, 26 ps, 4.1%; branch 3 at q = (0, 0, 1/3), ×2, 38 cm⁻¹, 4.0 km/s, 10 ps, 2.6%; branch 5 at q = (0, 1/5, 1/3), ×4, 61 cm⁻¹, 4.6 km/s, 4.5 ps, 2.4%; branch 1 at q = (0, 1/5, 1/3), ×4, 35 cm⁻¹, 2.6 km/s, 14 ps, 2.3%; branch 2 at q = (1/9, 1/5, 0), ×4, 35 cm⁻¹, 2.8 km/s, 9.8 ps, 1.8%. The modes nearest Γ also stand for the longer waves that the mesh misses, so their shares, and those of the lowest frequencies, depend on the mesh. The four-phonon rates are sampled at random, so the lifetime and share of a mode that is scattered mostly that way can be far off.", "It would be 35% higher without four-phonon scattering, 1% higher with one isotope of each element, and 1% lower by relaxation times, which treat every collision as resisting the flow. Tunnelling between modes gives 29% of it, or 0.75 W/(m K), which is left out of the shares of the heat above. Our own correction for the longest sound waves, which phono3py's mesh samples poorly, gives 12% of the conductivity. In grains of 100 nm, whose walls scatter every phonon, it is 2.20 W/(m K), or 86% as much. That includes 0.75 W/(m K) of tunnelling, which was calculated again with the walls' scattering added to the modes' widths. Of the heat in those grains, tunnelling aside, half is carried below 68 cm⁻¹ and nine tenths below 191, and the lowest three branches carry 53%. Tunnelling isn't calculated again for the mean values without four-phonon scattering and with one isotope of each element, but is held at 0.75 W/(m K).", "By the fitted force constants, the lowest optical mode at Γ is 53 cm⁻¹, moving the atoms mostly along a, with 45% of its kinetic energy on As and 40% on O (12% on O3 and 12% on O2); and the lowest mode of the waves that double the cell, at q = (0, 0, 1/2), is 34 cm⁻¹, with 43% of its kinetic energy on As and 36% on O (10% on O3 and 10% on O2). Under 40 cm⁻¹ the fit can be off by tens of cm⁻¹, and can hide a weak instability. A mode can be low because its atoms are heavy, so these shares needn't show which atom is held most loosely.", "At 300 K its phonons are strongly damped. Heat then also shifts their frequencies, which is left out, and can change the value by a third or more. The widths and the four-phonon share may be too high, and the conductivity too low, since the crystal has stiff bonds, with phonons up to 3498 cm⁻¹, and where such bonds swing, as in a molecular ion, this method can overstate four-phonon scattering. Hydrogen's zero-point motion is large, and its effect on the force constants is left out. In our test, r²SCAN gave LiH 1.5 times its measured conductivity, and NaH 3 times a pressed pellet's.", "A separate calculation of its harmonic spectrum, by frozen waves, found no imaginary mode at its own wavevectors."]}, "run_times": {"this_property": ["Drawing of randomly displaced supercells: 5 s on 4 vCPUs (AMD EPYC).", "r²SCAN+rVV10 single point, 114 runs: from 5 s (120 atoms, 2 k-points) to 15 s (96 atoms, 6 k-points) on 16 vCPUs, summing to 16 min.", "r²SCAN+rVV10 single point, 32 runs (72 atoms, 3 k-points): 15 to 26 s each on 4 vCPUs, summing to 10 min.", "r²SCAN DFPT permittivity and Born charges with their ground state (24 atoms, 50 k-points, further k-points of its own for the field's response): 15 s on 16 vCPUs (AMD EPYC).", "phono3py and FourPhonon, phonon Boltzmann transport with three-phonon scattering and randomly sampled four-phonon processes, after a fit of force constants to given forces (24 atoms, 270 three-phonon q-points): 14 min on 16 vCPUs (AMD EPYC).", "Together these used 8.7 vCPU-hours."]}}